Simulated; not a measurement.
{"formula": "Ti2N", "space_group": "I4_1/amd", "property": "surface energy and work function", "of": {"face": "(1 1 0)", "termination": "Ti2N, with Ti2N at 1.46 Å beneath it as cut"}, "method": {"name": "r²SCAN on a slab", "program": "dft", "known_error": "In our r²SCAN tests, work functions were 0.2 eV too low on average and up to 0.7 (37 faces of 16 crystals), and five elements' mean surface energies within 21% of measurement; compounds' are untested."}, "notes": ["The surface stress is rough: in our test on one face of a metal, it went from 0.8 to 1.9 N/m with the mesh and the thickness.", "The cut breaks 46.4 Ti–Ti (2.79 to 3.28 Å) and 15.5 Ti–N (2.07 Å) bonds per nm², for the two new faces together.", "The slab is bare and stoichiometric. A learned potential (PET-OMat) chose its cut and starting positions, from which r²SCAN relaxed it. A reconstruction may have been missed, and no other thickness was tried.", "The remaining notes are on the crystal's structure and ground state.", "A real form can lie above another if it is made at high pressure or temperature. DFT can also misrank two forms, as r²SCAN puts rutile above anatase, and hcp Co above bcc."], "caution": "The crystal's structure or ground state is in some doubt; see the notes after the results.", "values": {"surface_energy_J_per_m2": 2.95, "work_function_eV": 3.28, "tensile_surface_stress_averaged_over_directions_N_per_m": 1.3, "outer_atoms_move_out_from_slab_middle_A": {"Ti": -0.04, "N": -0.07}}, "structure": {"origin_choice": 2, "cell": {"a": 4.128, "c": 8.856}, "sites": [["Ti", "8e", 0, 0.25, 0.1061], ["N", "4a", 0, 0.75, 0.125]], "relaxed_in": "r²SCAN", "starting_structure": "a measured one from the Crystallography Open Database", "slab": {"atoms": 30, "thickness_A": 14.6, "surface_cell": {"a": 5.3, "b": 5.3, "gamma": 113.2}}}, "ground_state": {"method": "r²SCAN", "program": "dft", "energy_above_hull_meV_per_atom": 16, "magnetic_order": "none"}, "notes_on_the_results": {"notes": ["Another cut of this face gives 2.79 J/m².", "The remaining notes are on the crystal's structure and ground state.", "The crystal lies 16 meV per atom above another structure of this formula, a measured one (COD 1100031) in space group P4_2/mnm."]}, "run_times": {"this_property": ["The learned potential PET-OMat, first guess at the structure, which DFT may not use (6 atoms): 7 s on 4 vCPUs (AMD EPYC).", "The learned potential PET-OMat, screening and relaxations of candidate slabs, 4 runs (at most 112 atoms): from 24 s (1 face) to 2.2 min (12 faces) on 16 vCPUs, summing to 3.8 min.", "r²SCAN relaxation in a fixed cell, 4 runs (cell with vacuum): from 22 s (24 atoms, 81 k-points, 5 steps) to 72 s (60 atoms, 35 k-points, 5 steps) on 16 vCPUs (AMD EPYC), summing to 2.6 min.", "r²SCAN single point, 5 runs: from 20 s (24 atoms, 196 k-points, cell with vacuum) to 74 s (60 atoms, 70 k-points, cell with vacuum) on 16 vCPUs (AMD EPYC), summing to 3.5 min.", "r²SCAN single point, 3 runs (6 atoms): from 25 s (2,940 k-points) to 31 s (3,528 k-points) on 4 vCPUs (AMD EPYC), summing to 82 s.", "Together these used 2.7 vCPU-hours.", "These runs were for 4 cuts of its faces together."]}}